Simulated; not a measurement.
{"film": "amorphous HfSiO₄", "guest": "Cu", "method": "Plane-wave PAW DFT in our DFT code, at Γ, in fixed periodic cells with one added atom of the guest. Many starts were proposed by a learned potential, and r²SCAN found every structure here, with a cutoff of 330 eV, coarse grids and a held total spin. Energies are single points at those structures, with a free spin and the program's search for lower electronic states, in r²SCAN, r²SCAN+rVV10 and PBEsol at 570 eV, and in HSE06 and DD-PBE0 at 510 eV. (The cutoffs are smooth, and the program's warnings quote their upper ends, 10% higher.) Another method may prefer another site, spin or path than r²SCAN's. DD-PBE0 is PBE0 with 1/ε∞ of exact exchange, here 0.33. A full shell with a wide gap was tested for a magnetic state only in r²SCAN. There is no spin–orbit coupling, and no thermal or zero-point term. A cell's highest filled and lowest empty Kohn–Sham levels are given where they lie at the guest, shifted for its images, which can put them outside the gap.", "cells": "The film is modelled by 6 periodic cells, with no surface, which were chosen from 8 for a low energy, a wide gap and few dangling bonds. First the learned potential PET-MAD-S 1.6 quenched them from the melt at a median rate of about 70 K/ps, with springs to keep hot anions from pairing. r²SCAN, in an earlier build of our DFT code, then aged each by keeping whichever of over 100 local disturbances lowered it, and r²SCAN+rVV10 relaxed it to zero stress. This record uses 3 of them.", "check_against_measurements": "We found no measured energy of solution or charge level to check these against. Ten ions' bonds in silica, two silicate glasses and As₂Se₃ were a mean of 3.7% from those in X-ray absorption, and mostly too long, which missed our mark of 3%. The measured ions have compensating charges nearby, which these lack, and six are in a glass of another composition.", "known_errors": "Cells scatter by a median 0.14 eV, and in 10 trials another seed's first search moved the stablest energy by a mean of 0.15 eV (each about 6% of a typical one), and at worst by 0.65 eV. In cells four times as large, 9 energies at charge +1 moved by a mean of 0.02 eV (about 1%), 16 at +2 by 0.10 eV (2%), and 10 at higher charges by 0.25 eV (5%), and at worst by 0.53 eV. About a tenth of charged sites have a potential that is centred away from the guest, and can be further off. VASP's r²SCAN, at the same structures, differed from 21 energies of solution by a mean of 0.04 eV (1.5%). A search twice as hard found a site over 0.1 eV lower for 16 of 81 charges, and ended that much higher for 3. Real films have rarer and deeper sites, and other defects, than a few small cells do, and their density may differ.", "film_alone": {"atoms_in_a_cell": {"Hf": 18, "O": 72, "Si": 18}, "density_g_per_cm3": 5.52, "r²SCAN_permittivity_at_Γ_as_a_median_of_three_cells": {"static": 8.7, "optical": 3.03}, "gap_at_Γ_eV": {"r²SCAN": 4.81, "r²SCAN+rVV10": 4.77, "PBEsol": 4.25, "HSE06": 5.96, "DD-PBE0": 7.52}}, "definitions": "An energy of solution is that of moving one atom from its own crystal (fcc Cu, relaxed in each semilocal method on a dense mesh), or from the vacuum, to the lowest site found in a cell. Any electrons go to or from the middle of that method's gap. A real contact sets another Fermi level, and each eV higher adds the charge × 1 eV, so a negative energy needn't mean that the metal dissolves. A charge is the whole cell's, and needn't be the guest's oxidation state. Its images are corrected by Kumagai and Oba's scheme. Charges from −1 to +2 were tried. A learned potential relaxed over 100 starts in a cell, in its voids and its bonds, and at each charge r²SCAN relaxed the lowest few and some others. In cell 1 r²SCAN also started from low sites found there for Hf, Zn and Ga. In cell 2 r²SCAN also started from low sites found there for Ge, Fe and Pt. In cell 3 r²SCAN also started from low sites found there for Ni, Ta and Ga. The guest replaces no atom, so a slow reaction with the film could end lower. A charge has values only if r²SCAN leaves no loose electron, hole or spin in the film in at least half of the cells, though the film's own bonds may take up or give a pair of electrons. A level under 0 or over the gap lies in a band. Two of the film's atoms count as bonded up to 0.33 Å over their covalent radii's sum, unless both are Si, Ge, B or P and they share two or more N, O or C neighbours. A bond is listed as broken or made only if their distance also changes by over 0.5 Å, and a metal's contacts with metals, Si or Ge aren't listed.", "stablest_charge_at_mid-gap": {"r²SCAN": "+1", "r²SCAN+rVV10": "+1", "PBEsol": "+1", "HSE06": "+1", "DD-PBE0": "+1"}, "its_mean_energy_of_solution_eV": {"from_its_crystal": {"r²SCAN": 0.66, "r²SCAN+rVV10": 0.58, "PBEsol": 0.86}, "from_the_free_atom": {"r²SCAN": -3.24, "r²SCAN+rVV10": -3.55, "PBEsol": -3.21, "HSE06": -2.89, "DD-PBE0": -3.04}}, "references'_moments_μB": {"the_free_atom": 1.0}, "mean_charge_levels_over_the_valence_edge_eV": {"r²SCAN": {"+2/+1": 1.21, "+1/−1": 3.63}, "r²SCAN+rVV10": {"+2/+1": 1.19, "+1/−1": 3.61}, "PBEsol": {"+2/+1": 0.74, "+1/−1": 3.22}, "HSE06": {"+2/+1": 2.04, "+1/−1": 4.57}, "DD-PBE0": {"+2/+1": 3.03, "+1/−1": 5.53}}, "methods_agree_on": {"the_stablest_charge": true, "the_sign_from_its_crystal": true, "the_sign_from_the_free_atom": true}, "by_charge": {"−1": {"mean_from_its_crystal_eV": {"r²SCAN": 3.11, "r²SCAN+rVV10": 3.04, "PBEsol": 3.06}, "mean_from_the_free_atom_eV": {"r²SCAN": -0.78, "r²SCAN+rVV10": -1.1, "PBEsol": -1.01, "HSE06": 0.29, "DD-PBE0": 0.51}, "r²SCAN_lowest_sites": {"cell 1": {"from_its_crystal_eV": 2.88, "charge_correction_in_that_eV": 0.04, "film's_bonds_changed": {"broken": {"Hf–O": 3, "Si–O": 2}, "made": {"Hf–O": 2, "Si–O": 1}}, "neighbours_Å": "O 1.98, O 2.02, Si 2.12, O 2.43", "guest's_Bader_charge_e": 0.17, "cell's_moment_μB": 0, "highest_filled_level": {"over_the_film's_valence_edge_eV": 2.2, "share_on_the_guest": 0.52}, "atoms_within_3.6_Å_of_the_guest_xyz": "O -0.91 1.56 0.82; O 1.11 0.52 -1.61; Si -0.03 -1.89 0.97; O -1.55 0.14 -1.87; Hf 0.26 -1.05 -2.49; Hf -1.81 1.95 -1.04; O 0.97 -1.55 2.22; Si 2.53 1.17 -1.13; O -1.59 -2.25 1.40; O 2.03 2.36 -0.17; Si -1.42 1.96 2.32; O 0.38 -3.49 0.42; O 3.52 0.20 -0.35; O -0.82 -2.88 -1.99"}, "cell 2": {"from_its_crystal_eV": 3.35, "charge_correction_in_that_eV": 0.15, "film's_bonds_changed": {"broken": {"Hf–O": 4}, "made": {"Hf–O": 2}}, "neighbours_Å": "O 2.04, Hf 2.55, Hf 2.56", "guest's_Bader_charge_e": -0.16, "cell's_moment_μB": 0, "highest_filled_level": {"over_the_film's_valence_edge_eV": 3.1, "share_on_the_guest": 0.5}, "atoms_within_3.6_Å_of_the_guest_xyz": "O 1.02 -1.24 1.26; Hf -1.37 -0.03 -2.15; Hf 1.05 -2.29 -0.43; O -0.28 1.94 1.68; O -0.68 2.00 -1.83; O -2.53 1.46 0.46; O 2.60 -1.19 -1.18; Si -1.88 1.60 1.92; O -2.91 -0.80 -1.27; O -2.15 0.20 2.68; O -0.71 -1.60 -3.02"}, "cell 3": {"from_its_crystal_eV": 3.11, "charge_correction_in_that_eV": 0.13, "film's_bonds_changed": {"broken": {"Hf–O": 4, "Si–O": 1}, "made": {"Hf–O": 2}}, "neighbours_Å": "O 1.98, Si 2.23, O 2.25, Hf 2.89", "guest's_Bader_charge_e": 0.1, "cell's_moment_μB": 0, "highest_filled_level": {"over_the_film's_valence_edge_eV": 2.12, "share_on_the_guest": 0.52}, "atoms_within_3.6_Å_of_the_guest_xyz": "O 1.30 1.35 -0.63; Si -0.86 -0.68 1.95; O 0.32 -0.82 -2.07; Hf 0.98 -2.62 0.74; Hf 2.06 0.20 -2.07; O -2.49 -0.05 -1.59; O 2.46 -1.68 -0.02; O 0.42 -1.67 2.50; O -0.97 0.70 2.80; O -0.68 -2.94 -0.49; Hf -1.38 -1.69 -2.22; O -0.15 2.99 1.07; Si -2.99 1.06 -0.44; O -2.15 2.46 -0.33; O -3.03 0.68 1.10; Hf 1.81 2.77 0.79; Hf -1.90 2.24 1.94"}}}, "+1": {"mean_from_its_crystal_eV": {"r²SCAN": 0.66, "r²SCAN+rVV10": 0.58, "PBEsol": 0.86}, "mean_from_the_free_atom_eV": {"r²SCAN": -3.24, "r²SCAN+rVV10": -3.55, "PBEsol": -3.21, "HSE06": -2.89, "DD-PBE0": -3.04}, "r²SCAN_lowest_sites": {"cell 1": {"from_its_crystal_eV": 0.69, "charge_correction_in_that_eV": 0.16, "film's_bonds_changed": {"broken": {"Hf–O": 1}, "made": {"Hf–O": 2}}, "neighbours_Å": "O 1.97, O 1.98, O 2.15", "guest's_Bader_charge_e": 0.75, "cell's_moment_μB": 0, "highest_filled_level": {"over_the_film's_valence_edge_eV": 2.21, "share_on_the_guest": 0.87}, "atoms_within_3.6_Å_of_the_guest_xyz": "O 1.05 -1.58 -0.54; O 0.10 1.77 -0.87; O -0.66 0.15 2.04; O -1.15 -0.91 -2.37; Si 2.37 -0.81 -1.26; O 2.97 -0.28 0.24; O 1.89 0.36 -2.33; Si 0.61 -0.33 2.99; Si -0.54 3.04 -0.08; O -0.96 2.64 1.43; O 1.56 -1.52 2.31; Si -1.65 1.48 2.31; Hf 1.20 -3.08 0.83; Hf 0.48 1.76 -2.93; O -0.70 -3.12 1.36; Si -2.34 0.12 -2.73"}, "cell 2": {"from_its_crystal_eV": 0.72, "charge_correction_in_that_eV": 0.18, "film's_bonds_changed": "none", "neighbours_Å": "O 1.85, O 1.95", "guest's_Bader_charge_e": 0.72, "cell's_moment_μB": 0, "highest_filled_level": {"over_the_film's_valence_edge_eV": 1.26, "share_on_the_guest": 0.85}, "atoms_within_3.6_Å_of_the_guest_xyz": "O -0.26 1.78 -0.44; O 0.28 -1.90 0.33; O 2.55 0.25 1.03; O -2.10 -1.55 1.15; Si -0.99 -2.70 1.11; O 1.73 0.62 -2.65; Si 1.41 -2.92 -0.37; O 2.62 -1.92 -0.72; Hf 0.73 2.54 -2.02; O -1.60 0.87 2.79; O -0.61 1.01 -3.15; O 0.03 -1.54 -3.04; Si 3.39 -0.70 -0.01; Hf -3.06 0.01 1.80; Si 0.55 -0.13 -3.52; O -3.18 1.58 0.61"}, "cell 3": {"from_its_crystal_eV": 0.58, "charge_correction_in_that_eV": 0.2, "film's_bonds_changed": "none", "neighbours_Å": "O 1.86, O 1.91", "guest's_Bader_charge_e": 0.74, "cell's_moment_μB": 0, "highest_filled_level": {"over_the_film's_valence_edge_eV": 1.63, "share_on_the_guest": 0.85}, "atoms_within_3.6_Å_of_the_guest_xyz": "O -0.02 0.74 1.71; O 0.51 -0.45 -1.78; O -1.52 -1.97 0.92; O 2.66 0.27 -0.40; Si 2.13 -0.69 -1.60; Si 0.92 0.41 3.02; Hf -0.45 0.58 -3.30; O -1.82 2.88 0.52; Hf -0.67 2.69 2.08; O 0.07 2.39 -2.60; O 2.44 -2.24 -1.26"}}}, "+2": {"mean_from_its_crystal_eV": {"r²SCAN": 1.86, "r²SCAN+rVV10": 1.78, "PBEsol": 2.24}, "mean_from_the_free_atom_eV": {"r²SCAN": -2.04, "r²SCAN+rVV10": -2.35, "PBEsol": -1.83, "HSE06": -1.95, "DD-PBE0": -2.31}, "r²SCAN_lowest_sites": {"cell 1": {"from_its_crystal_eV": 1.53, "charge_correction_in_that_eV": 0.6, "film's_bonds_changed": {"broken": {"Hf–O": 2}, "made": {"Hf–O": 2}}, "neighbours_Å": "O 1.87, O 1.92, O 2.05, O 2.24", "guest's_Bader_charge_e": 1.23, "cell's_moment_μB": 1.0, "guest's_Hirshfeld_moment_μB": 0.66, "highest_filled_level": {"over_the_film's_valence_edge_eV": -0.69, "share_on_the_guest": 0.27}, "lowest_empty_level": {"over_the_film's_valence_edge_eV": 1.25, "share_on_the_guest": 0.65}, "atoms_within_3.6_Å_of_the_guest_xyz": "O -0.18 1.78 -0.54; O 0.84 -1.72 -0.14; O 1.18 0.13 -1.67; O -0.72 0.11 2.12; Si 2.15 -0.99 -0.98; O -1.37 -1.03 -2.11; O 2.91 -0.49 0.43; Si -0.80 3.05 0.23; Hf 0.29 1.70 -2.69; Si 0.48 -0.40 3.20; O 1.44 -1.59 2.56; O -1.24 2.62 1.71; Si -1.83 1.35 2.51; O -1.84 1.49 -2.51; Si -2.53 0.03 -2.51; Hf 1.04 -3.22 1.21"}, "cell 2": {"from_its_crystal_eV": 2.16, "charge_correction_in_that_eV": 0.69, "film's_bonds_changed": {"broken": {"Hf–O": 1}, "made": {"Hf–O": 1}}, "neighbours_Å": "O 1.91, O 1.94, O 1.95, O 2.18", "guest's_Bader_charge_e": 1.25, "cell's_moment_μB": 1.0, "guest's_Hirshfeld_moment_μB": 0.66, "lowest_empty_level": {"over_the_film's_valence_edge_eV": 0.9, "share_on_the_guest": 0.66}, "atoms_within_3.6_Å_of_the_guest_xyz": "O -0.12 -1.09 -1.56; O -1.42 -1.09 0.76; O 0.25 0.52 1.86; O 0.97 1.95 0.00; Si 0.68 2.04 1.63; Hf -1.84 -2.22 -0.86; Hf -0.94 -1.03 2.73; Si -0.23 -1.55 -3.11; O -2.91 -0.77 -1.82; Si 1.13 3.13 -1.17"}, "cell 3": {"from_its_crystal_eV": 1.89, "charge_correction_in_that_eV": 0.77, "film's_bonds_changed": {"broken": {"Hf–O": 1}, "made": {"Hf–O": 1}}, "neighbours_Å": "O 1.86, O 1.91, O 1.92", "guest's_Bader_charge_e": 1.25, "cell's_moment_μB": 1.0, "guest's_Hirshfeld_moment_μB": 0.7, "lowest_empty_level": {"over_the_film's_valence_edge_eV": 0.21, "share_on_the_guest": 0.69}, "atoms_within_3.6_Å_of_the_guest_xyz": "O 0.18 1.06 1.52; O 0.57 -0.14 -1.82; O -1.20 -1.39 0.57; Si 2.24 -0.36 -1.75; O 2.75 0.61 -0.56; Si 1.09 0.74 2.87; Si -2.54 -1.17 1.51; O 2.57 -1.90 -1.42; O -1.60 3.17 0.34"}}}}, "charges_with_no_value": {"0": "In r²SCAN an electron lies in the film, away from the guest, in most or all of the cells."}, "run_times": ["the guest's starting places, by geometry alone, 3 runs: 5 to 6 s each on 4 vCPUs (AMD EPYC).", "relaxations with a learned potential, and not DFT, 24 runs (109 atoms): 5 to 18 s each on one shared H100.", "relaxations at each charge, in r²SCAN at the searches' cutoff, in our DFT code, 3 runs (109 atoms): 88 to 110 s each on one H200.", "relaxations at each charge, in r²SCAN at the searches' cutoff, in our DFT code, 9 runs (109 atoms): 222 to 671 s each on 4 vCPUs (AMD EPYC, AMD EPYC 9755, Intel Xeon).", "single points in r²SCAN, then r²SCAN+rVV10, then PBEsol, with the search for lower states, in our DFT code, 12 runs (108 to 109 atoms): 138 to 310 s each on 8 vCPUs (AMD EPYC, Intel Xeon).", "single points in HSE06, then DD-PBE0, with the search for lower states, in our DFT code, 10 runs (108 to 109 atoms): 16 to 40 s each on one H200.", "relaxations of the film with the guest taken out, in r²SCAN at the searches' cutoff, in our DFT code, 3 runs (108 atoms): 380 to 542 s each on 4 vCPUs (AMD EPYC).", "single points in r²SCAN, with the search for lower states, in our DFT code (108 atoms): 238 s on 8 vCPUs (AMD EPYC).", "single points in HSE06, then DD-PBE0, with the search for lower states, in our DFT code, 2 runs (109 atoms): 18 s each on one H100.", "the free atom in r²SCAN, in our DFT code (1 atoms): 21 s on 8 vCPUs (AMD EPYC).", "the free atom in r²SCAN+rVV10, in our DFT code (1 atoms): 31 s on 8 vCPUs (AMD EPYC).", "the free atom in PBEsol, in our DFT code (1 atoms): 10 s on 8 vCPUs (AMD EPYC).", "the free atom in HSE06, in our DFT code (1 atoms): 35 s on 8 vCPUs (AMD EPYC).", "the free atom in DD-PBE0, in our DFT code (1 atoms): 47 s on 8 vCPUs (AMD EPYC).", "the guest's own crystal, relaxed in r²SCAN, in our DFT code (1 atoms): 8 s on 8 vCPUs (AMD EPYC).", "the guest's own crystal, relaxed in r²SCAN+rVV10, in our DFT code (1 atoms): 10 s on 8 vCPUs (AMD EPYC).", "the guest's own crystal, relaxed in PBEsol, in our DFT code (1 atoms): 7 s on 8 vCPUs (AMD EPYC)."]}